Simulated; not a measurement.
{"formula": "Y4In3Al", "space_group": "P4/mmm", "property": "optical response and colour of a metal", "method": {"name": "r²SCAN", "program": "dft", "known_error": "In our tests on 21 metals, its reflectance near 633 nm missed the measured one by 4 percentage points in the median, but by 19 to 28 in copper, TiN and AuAl₂, and in an earlier test by 38 in VN."}, "notes": ["The spectrum is that of independent particles, without local fields or spin–orbit coupling. The free electrons' damping isn't calculated, but taken as 0.1 eV. The transitions between bands are smeared by 0.1 eV, and their lifetimes, which would smooth peaks and dips, are left out.", "A reflectance is a flat surface's at normal incidence, and the colour is that of its mirror reflection in daylight. They and ε are means over polarisations. The film is free-standing and has that mean ε, and the sunlight is AM1.5G. The sphere is far smaller than the wavelength, and a value for a range is a mean over photon energy.", "The lowest plasmon is taken as the first energy at which ε₁ rises through zero with an ε₂ under 2, or under 5 if that zero is sharp. The strongest peak of energy loss can lie far higher. Over 8 eV ε₁ often grazes zero, so the plasmon can be many eV wide, and another zero could have counted. Its energy hasn't been tested against measurement."], "structure": {"cell": {"a": 3.695, "c": 15.059}, "sites": [["Y", "2g", 0, 0, 0.1287], ["Y", "2g", 0, 0, 0.3829], ["In", "1c", 0.5, 0.5, 0], ["In", "2h", 0.5, 0.5, 0.2558], ["Al", "1d", 0.5, 0.5, 0.5]], "relaxed_in": "r²SCAN", "starting_structure": "a calculated one from the Alexandria database"}, "values": {"unscreened_plasma_energy_of_free_electrons_eV": 3.49, "least_unscreened_plasma_energy_over_polarisations_eV": 2.87, "polarisation_of_plasmon_and_onset": "across c", "lowest_plasmon_eV": 12.68, "interband_onset_eV": null, "reflectance_percent": {"450 nm": 62, "550 nm": 60, "633 nm": 61, "650 nm": 61}, "permittivity_at_633_nm": {"ε1": -3.4, "ε2": 27}, "interband_ε2": {"0.5 eV": 16, "0.75 eV": 21, "1 eV": 32, "1.25 eV": 40, "1.5 eV": 36, "2 eV": 26, "3 eV": 12, "5 eV": 5.2}, "plasmonic_quality_−ε1/ε2_at_633_nm": 0.13, "colour_CIELAB": {"L*": 82, "a*": 1, "b*": -1, "C*": 1}, "sunlight_absorbed_by_an_opaque_piece_percent": 40, "daylight_through_a_10_nm_film_percent": 18, "width_of_hyperbolic_range_eV": 0.0, "absorption_of_a_small_sphere_in_water_um2_per_um3": {"400 to 700 nm": 14, "700 to 1350 nm": 3.6}, "mean_interband_ε2_from_800_to_2500_nm": 30}, "ground_state": {"method": "r²SCAN", "program": "dft", "energy_above_hull_meV_per_atom": 47, "magnetic_order": "none"}, "notes_on_the_results": {"notes": ["The free electrons' plasma energy is 3.49 eV (3.8 across c and 2.9 along c). The plasmon is given for light polarised across c, where the crystal conducts best. That polarisation's ε₁ first rises through zero at 0.58 eV, but with an ε₂ of 16 that is too damped to count as a plasmon. The lowest zero that is sharp, or has little loss, is the plasmon at 12.68 eV.", "Up to 8 eV, the mean ε₂ of the transitions between bands has local peaks of 40 at 1.3 eV and 7.2 at 6.2 eV. For light polarised across c, the ε₂ of the transitions between bands is already over 1 at 0.3 eV, the lowest energy that is looked at, so no onset is given. A clear window, in which it stays under 1 just above the plasmon, is looked for only where the plasmon lies under 5 eV.", "The absorption of a small sphere of it in water has no strong, clear peak between 0.5 and 5 eV, but rises to 93 μm² per μm³ by 5 eV. The sphere's plasmon needs ε₁ near −3.5 and a small ε₂."]}, "run_times": {"this_property": ["r²SCAN single point with independent-particle optics (8 atoms, 288 k-points, 123 bands, k·p interpolation between the k-points): 78 s on 4 vCPUs (AMD EPYC)."]}}